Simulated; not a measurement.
{"step": "MoO2I2* → MoO2I* + I*", "face": "tetragonal MoSi₂(112)", "about": "Part of a network of reactions for the thermal atomic layer deposition of MoSi2 on itself. The slab was cut from the crystal at rev-vdW-DF2's lattice (a = 3.215, c = 7.867 Å), and is 8.3 Å thick, with its lowest 57% of atoms held and Si outermost. In rev-vdW-DF2 it had the lowest surface energy of 19 endings of 9 low-index faces that aren't polar, each in its smallest cell, at chemical potentials midway between those of the film's equilibria with its two neighbouring solids. In rev-vdW-DF2's tests of this slab with Cl, CO and an adatom, a finer k-mesh than the energies' moved an energy of adsorption by up to 0.02 eV (1.8%), a wider cell (where the site was the same) by 0.03 eV (2.3%), and more held layers by 0.09 eV (7.4%), where the percentages are of those energies' mean size. Its outer atoms shift off their symmetric places, in patterns that lie within 0.02 eV a cell of one another. The film is taken to be this form of the crystal, though it may grow in another, or be amorphous.", "method": "Plane-wave PAW DFT in our DFT code. rev-vdW-DF2 made the structures and vibrations, from starts that learned potentials proposed, and r²SCAN+rVV10, optB88-vdW and RPBE are single points on those structures. optB88-vdW is close kin to rev-vdW-DF2, so their agreement shows little, and RPBE has no dispersion, so it binds large fragments too weakly. A star marks what is adsorbed. Each fragment is alone in its cell on a clean face, where a film that grows is crowded and rough. Energies are electronic, with no zero-point energy unless they say so. The slab is Mo24Si60, with its lowest 48 atoms held, in a cell of 1.24 nm² by 25 Å, with a dipole correction. Its k-mesh is 2×2 shifted for structures and 3×3 for energies, which are extrapolated from a Gaussian smearing of 0.2 eV. Each energy had a search for lower electronic states. rev-vdW-DF2's also tested for a magnet, and the other methods have spin only where it found one. Wavenumbers are with the slab held still, so by the reduced mass the stretch of a bond to one of its atoms is too low, by up to about half where that atom is much the lighter. Reactants and products are each at their lowest found, and apart, from runs that aren't among those timed here. For a metal complex that any cycle doses, a whole silane, H2, O2, O3 and N2O, that is only among the forms in which it lands from the gas. Free molecules and solids were relaxed in rev-vdW-DF2 too, in cells and meshes of their own, and each method has one cutoff for them and the slab. Atoms count as bonded within 1.22 times the sum of their covalent radii plus 0.1 Å, and hollows of different stacking aren't told apart.", "search": "The learned potential PET-MAD began 18 scans and 40 guesses with the bonds half made, and refined the lowest, which it also tried at 24 other places. Another learned potential climbed from 32 copies of the lowest tops. DFT tried 3 of the lowest paths, and a lower one may exist. Moves between sites and conformers are taken to be faster than the step. One calculator jumped between all these structures, which is the likely cause of any warning on its trajectory's energy.", "known_errors": ["Against 15 barriers of small molecules on Ru, Rh, Ir and NiAl, derived from measurements (three are those of functionals that match molecular beams, one of them RPBE), the mean absolute error was 0.41 eV (46% of the mean size) in rev-vdW-DF2, 0.50 (55%) in r²SCAN+rVV10, 0.35 (39%) in optB88-vdW and 0.16 (18%) in RPBE. On average rev-vdW-DF2 put the 7 from the gas 0.56 eV (77%) too low, the 5 splittings on the surface 0.29 eV (31%) too low and the 3 recombinations 0.28 eV (22%) too high. In rev-vdW-DF2, 29 differences between them of over 0.2 eV (0.87 on average) were 58% off, and 86% had the right sign. So rev-vdW-DF2 missed our pass mark (0.2 eV and 25%, with differences under 50% off and 85% right in sign). RPBE met it. Trends between faces are barely tested. No measured case had a halogen, a precursor or a large ligand, or was on Mo or a silicide.", "In all 26 whole reactions that were checked against tabulated enthalpies (of metal halides, carbonyls and RuO₄), all four methods put the way from the gaseous precursor to the film too far uphill, by a mean 1.6 to 1.9 eV a molecule (47% to 57% of the mean size). Their spread doesn't show this error, and how it's shared among the steps is unknown.", "A random 162 steps were searched again on PET-MAD alone, about three times as hard and from another seed. In rev-vdW-DF2 its top was over 0.1 eV lower (about 14% of a typical barrier) in 24, and that much higher in 11. Only 10 of the lower ones were converged saddles that lead to the products, and those were at most 0.5 eV lower.", "As a test of the program alone, VASP made r²SCAN+rVV10 single points on the same structures for 1099 steps of smaller fragments without spin. Its barriers differed from our DFT code's by a mean 0.004 eV (0.6% of their mean size), and by at most 0.03."], "outcome": "The top is a saddle that was converged on DFT's forces, with a negative curvature along its mode. DFT relaxations from its two sides gave the structures before and after it. Those could stop at 0.05 eV/Å, so either may be a shelf and no true minimum.", "top_above_the_reactants_eV": {"rev-vdW-DF2": 0.06, "r²SCAN+rVV10": 0.21, "optB88-vdW": 0.1, "RPBE": -0.02, "range": "0.23 eV, of values near zero (0.15 eV without RPBE)"}, "top_above_the_free_molecule_eV": {"rev-vdW-DF2": -3.22, "r²SCAN+rVV10": -3.58, "optB88-vdW": -3.19, "RPBE": -1.46, "range": "2.12 eV, 74% of their mean size (0.39 eV without RPBE)", "signs": "agree"}, "reaction_energy_eV": {"rev-vdW-DF2": -1.03, "r²SCAN+rVV10": -1.04, "optB88-vdW": -1.01, "RPBE": -1.47, "range": "0.46 eV, 40% of their mean size (0.03 eV without RPBE)", "signs": "agree"}, "rates": {"about": "By transition-state theory, at kT/h over the highest in free energy of the top and the two sides, with no tunnelling, diffusion or count of equivalent paths. Where two fragments meet, a constant is per site, and is to be multiplied by both coverages. The adsorbate's atoms vibrate harmonically on a rigid slab, with imaginary modes and those under 50 cm⁻¹ raised to that, which understates the entropy of what is loosely bound.", "°C": [200, 300, 400], "forward": {"rev-vdW-DF2_zero_point_change_to_the_top_eV": -0.01, "rev-vdW-DF2_prefactor_over_the_top_at_300_°C_per_s": "2.7e+12", "log10_rate_constant_per_s": {"rev-vdW-DF2": [11.9, 12.0, 12.1], "r²SCAN+rVV10": [10.3, 10.7, 11.0], "optB88-vdW": [11.5, 11.6, 11.8], "RPBE": [12.7, 12.7, 12.7], "range": [2.4, 2.0, 1.7], "range_without_RPBE": [1.6, 1.3, 1.1]}}, "backward": {"rev-vdW-DF2_zero_point_change_to_the_top_eV": -0.01, "rev-vdW-DF2_prefactor_over_the_top_at_300_°C_per_s": "1.7e+12", "log10_rate_constant_per_s": {"rev-vdW-DF2": [0.7, 2.7, 4.1], "r²SCAN+rVV10": [-0.9, 1.4, 3.0], "optB88-vdW": [0.5, 2.5, 4.0], "RPBE": [-3.1, -0.4, 1.5], "range": [3.8, 3.1, 2.6], "range_without_RPBE": [1.6, 1.3, 1.1]}}, "from_the_gas": {"about": "Of an ideal gas that is trapped at every collision, and then either leaves or takes this step, on 15 sites a nm².", "collisions_per_site_and_s_at_10_Pa": [4100.0, 3800.0, 3500.0], "log10_chance_per_collision": {"rev-vdW-DF2": [0.0, 0.0, 0.0], "r²SCAN+rVV10": [0.0, 0.0, 0.0], "optB88-vdW": [0.0, 0.0, 0.0], "RPBE": [0.0, 0.0, 0.0], "range": [0.0, 0.0, 0.0], "range_without_RPBE": [0.0, 0.0, 0.0]}}}, "in_rev-vdW-DF2": {"apart": {"MoO2I2*": "Mo to 2 Mo and 5 Si; I to 1 Si (×2); O to 2 Si; O to 1 Mo and 1 Si", "MoO2I*": "Mo to 2 Mo and 5 Si; O to 1 Si (×2)", "I*": "I to 1 Si"}, "along_the_path": {"before": {"eV_against_the_top_on_the_structures_mesh": -0.04, "parting_Mo1–I3_Å": 2.99, "bonded": "Mo to 2 Mo and 4 Si; I to 1 Si; O to 1 Si; O to 2 Si"}, "top": {"eV_against_the_top_on_the_structures_mesh": 0.0, "parting_Mo1–I3_Å": 3.39, "bonded": "Mo to 2 Mo and 5 Si; I to 1 Si; O to 1 Si; O to 2 Si"}, "after": {"eV_against_the_top_on_the_structures_mesh": -0.11, "parting_Mo1–I3_Å": 4.39, "bonded": "Mo to 2 Mo and 5 Si; I to 1 Si; O to 1 Si; O to 2 Si"}}, "at_the_top": {"bonds_to_the_slab_Å": {"Mo1–Si(s)": [2.47, 2.61, 2.72, 3.0, 3.16], "Mo1–Mo(s)": [3.01, 3.44], "I3–Si(s)": [2.6], "O4–Si(s)": [1.66], "O5–Si(s)": [1.79, 1.81]}, "own_bonds_Å": {"Mo1–I2": 2.73, "Mo1–I3": 3.39, "Mo1–O4": 1.98, "Mo1–O5": 2.1}, "bader_charge_e": -2.55, "bader_charges_e": {"Mo1": 1.01, "I2": -0.32, "I3": -0.38, "O4": -1.34, "O5": -1.52}, "work_function_eV": {"clean": 4.58, "with_it": 4.98}, "d_band_centre_of_the_bonded_atoms_when_clean_eV": -0.28, "largest_move_of_a_slab_atom_Å": 0.53, "wavenumbers_cm-1": "30i 36 44 50 87 116 120 174 184 211 386 397 471 478 639", "structure_Å": "Mo1 0.00 0.00 0.91; I2 2.13 -0.77 2.43; I3 0.60 2.90 2.55; O4 -1.81 0.45 1.57; O5 -0.39 -2.07 0.92; Si(s) 0.03 -0.40 -1.67; Mo(s) -0.71 2.00 -1.22; Mo(s) 2.48 -1.23 -1.13; Si(s) -1.64 -2.16 -0.39; Si(s) 1.66 1.25 -0.42; Si(s) -2.51 0.66 0.08; Si(s) 0.94 -2.89 0.04; Si(s) 0.82 3.71 0.09"}}, "doubts": ["Some of these results are doubtful; see the notes after them."], "notes_on_the_results": {"doubts": ["MoO2I2* moves an atom of the slab by 0.82 Å, so it doesn't simply lie on the face as that was cut.", "MoO2I* moves distant atoms of the slab by up to 0.41 Å, so its energy may include a change of the face itself."]}, "run_times": ["a search for a fragment's poses with the learned potential PET-MAD (89 atoms): 1,098 s on 16 vCPUs (AMD EPYC).", "a search for a step's saddles with the learned potential PET-MAD (89 atoms): 1,178 s on 16 vCPUs (Intel Xeon).", "rev-vdW-DF2 search for a saddle and its ends in our DFT code, with the learned potential PET-MAD choosing the steps, 2 runs (89 atoms): 219 to 1,308 s each on 16 vCPUs (AMD EPYC).", "rev-vdW-DF2 relaxation of a slab in our DFT code (84 atoms): 23 s on 16 vCPUs (AMD EPYC).", "rev-vdW-DF2 single point on a slab in our DFT code, with a search for lower electronic states, 3 runs (84 to 89 atoms): 16 to 285 s each on 16 vCPUs (AMD EPYC).", "r²SCAN+rVV10 single point on a slab in our DFT code, with a search for lower electronic states, 2 runs (84 to 89 atoms): 92 to 195 s each on 16 vCPUs (AMD EPYC, Intel Xeon).", "optB88-vdW single point on a slab in our DFT code, with a search for lower electronic states, 2 runs (84 to 89 atoms): 29 to 74 s each on 16 vCPUs (AMD EPYC, Intel Xeon).", "RPBE single point on a slab in our DFT code, with a search for lower electronic states, 2 runs (84 to 89 atoms): 41 to 44 s each on 16 vCPUs (AMD EPYC, Intel Xeon).", "searches for saddles and their ends with a learned potential, and not DFT (89 atoms): 38 s on one shared H100.", "rev-vdW-DF2 force constants of an adsorbate by finite differences in our DFT code (89 atoms): 982 s on 16 vCPUs (Intel Xeon)."]}